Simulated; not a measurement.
{"formula": "ZrVAl", "space_group": "Imma", "property": "relaxed structure and formation energy", "method": {"name": "r²SCAN", "program": "dft", "known_error": "On magnetic metals in our tests, it missed measured formation enthalpies by 0.08 eV per atom and volumes by 2% on average. Its competing phases and elements may have used any of our builds. Put on one zero, their energies agreed within 0.13 meV per atom in nine of ten, but about one magnetic run in fifty ended in another state."}, "notes": ["A learned potential took the relaxation's first steps, and DFT finished it. No distortion of lower symmetry was looked for, except any that an order of spins or orbitals brings, so the crystal may be unstable against one.", "The hull is built from a list of measured and predicted phases of these elements, in the same method. Most of those were relaxed by a learned potential and then loosely by DFT, which in a few left the potential's cell as it was.", "In our tests the cohesive energies of 22 transition metals missed by 0.4 eV per atom on average, and a compound carries its elements' errors in proportion.", "The states at the Fermi level are averaged over about 0.1 eV.", "The formation energy is relative to ω-Zr (lower in r²SCAN than its usual form), bcc V and fcc Al.", "r²SCAN can give a metal moments that are too large, or that the real one lacks, and can choose the wrong order.", "r²SCAN's large moments on V made several metals' volumes over 5% too large in our tests."], "caution": "Some of these results are doubtful; see the notes after them.", "values": {"formation_energy_eV_per_atom": -0.354, "energy_above_hull_meV_per_atom": 37, "cohesive_energy_eV_per_atom": 5.01, "band_gap_eV": 0.0, "states_at_fermi_level_per_eV_per_atom": 0.61, "unenhanced_sommerfeld_coefficient_mJ_per_K2_per_mol_of_atoms": 1.44, "density_g_per_cm3": 5.23, "volume_Å3_per_atom": 17.89, "magnetic_order": "ferrimagnetic", "kind_of_order_is_decided_in_this_method": true, "net_moment_μB_per_formula_unit": 0.35, "dimensions_of_bonding": 3, "is_polar": false, "nearest_neighbours_Å": {"V–V": 2.63, "V–Al": 2.67, "Zr–V": 3.07}, "neighbours": {"Zr": "6 V (2 at 3.07 and 4 at 3.16 Å), 6 Al (4 at 3.08 and 2 at 3.22 Å) and 4 Zr (2 at 3.20 and 2 at 3.34 Å)", "V": "2 V at 2.63 Å, 4 Al at 2.67 Å and 6 Zr (2 at 3.07 and 4 at 3.16 Å) [icosahedron]", "Al": "4 V at 2.67 Å, 2 Al at 2.69 Å and 6 Zr (4 at 3.08 and 2 at 3.22 Å) [icosahedron]"}, "lowest_mixture_of_other_formulas": [{"formula": "Zr4Al3", "space_group": "P6/mmm", "share_of_atoms": 0.583, "formation_energy_eV_per_atom": -0.512, "structure_is_from": "the Materials Project"}, {"formula": "V3Al", "space_group": "Fm-3m", "share_of_atoms": 0.333, "formation_energy_eV_per_atom": -0.278, "structure_is_from": "our own calculations"}, {"formula": "V", "share_of_atoms": 0.083}], "energy_above_that_mixture_meV_per_atom": 37}, "structure": {"cell": {"a": 5.261, "b": 5.375, "c": 7.592}, "sites": [["Zr", "4e", 0, 0.25, 0.6147], ["V", "4c", 0.25, 0.25, 0.25], ["Al", "4a", 0, 0, 0]], "relaxed_in": "r²SCAN", "before_relaxation": {"source": "a calculated one from the Alexandria database", "space_group": "Imma", "cell": {"a": 5.025, "b": 5.418, "c": 7.659}, "sites": [["Zr", "4e", 0, 0.25, 0.6171], ["V", "4c", 0.25, 0.25, 0.25], ["Al", "4a", 0, 0, 0]]}}, "notes_on_the_results": {"notes": ["Another structure of this formula, one from the Materials Project in space group Amm2, lies 24 meV per atom above the crystal.", "In its magnetic order, a distortion shifts atoms by up to 0.01 Å, which is averaged out in the structure that is given."]}, "run_times": {"relaxation_and_ground_state": ["The learned potential PET-OMat, first guess at the structure, which DFT may not use (6 atoms): 12 s on 4 vCPUs (AMD EPYC).", "r²SCAN single point, 10 runs: from 8 s (6 atoms, 108 k-points, spin-polarised) to 23 s (6 atoms, 8×8×8 k-mesh, spin-polarised, light settings) on 4 vCPUs (AMD EPYC), summing to 2.5 min.", "r²SCAN single point, 16 runs (spin-polarised): from 8 s (12 atoms, 216 k-points, light settings) to 36 s (12 atoms, 420 k-points) on 16 vCPUs (AMD EPYC), summing to 3.9 min.", "r²SCAN relaxation (6 atoms, 384 k-points, 5 steps): 16 s on 4 vCPUs (AMD EPYC).", "r²SCAN relaxation, 4 runs (spin-polarised): from 11 s (6 atoms, 7×7×7 k-mesh, 6 steps) to 37 s (12 atoms, 200 k-points, 9 steps) on 16 vCPUs (AMD EPYC), summing to 94 s.", "r²SCAN single point (6 atoms, 432 k-points, spin-polarised, light settings): 22 s on 4 vCPUs (AMD EPYC).", "r²SCAN single point with band energies (12 atoms, 420 k-points, bands at 205 k-points, spin-polarised): 36 s on 16 vCPUs (AMD EPYC).", "Together these used 1.8 vCPU-hours."]}}